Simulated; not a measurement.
{"formula": "LaRuIn2", "space_group": "Cmcm", "property": "Bader charges", "method": {"name": "r²SCAN, with Bader's analysis of the density", "program": "our DFT code", "known_error": "In our tests on over 100 crystals, our DFT code's and VASP's mean charges of an element differed by 0.01 e in the median, and by about 0.3 e at most, in perchlorates, where our DFT code's match a calculation with all the electrons."}, "notes": ["A Bader charge is not an oxidation state: in a salt it's usually smaller, and in an alloy it also counts how the atoms share the space.", "Our own script averages the atoms' charges, and gives any maximum of the density on a bond between two like atoms of a non-metal or metalloid to those atoms.", "Electrons between the atoms, as in an electride, count as an atom's unless the density has a maximum there."], "structure": {"cell": {"a": 4.651, "b": 10.085, "c": 7.923}, "sites": [["La", "4c", 0, 0.0504, 0.25], ["Ru", "4c", 0, 0.812, 0.25], ["In", "8f", 0, 0.3472, 0.0468]], "relaxed_in": "r²SCAN", "starting_structure": "a calculated one from the Open Quantum Materials Database"}, "values": {"mean_charges_e": {"La": 1.25, "Ru": -1.07, "In": -0.09}, "mean_basin_volumes_Å3": {"La": 23.1, "Ru": 23.0, "In": 23.4}}, "ground_state": {"method": "r²SCAN", "program": "our DFT code", "energy_above_hull_meV_per_atom": 0, "magnetic_order": "none"}, "run_times": {"this_property": ["Our DFT code, r²SCAN single point with Bader charges (8 atoms, 480 k-points): 30 s on 4 vCPUs (AMD EPYC)."]}}